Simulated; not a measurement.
{"formula": "Sc3MgZn4", "space_group": "I4/mmm", "property": "optical response and colour of a metal", "method": {"name": "r²SCAN", "program": "dft", "known_error": "In our tests on 21 metals, its reflectance near 633 nm missed the measured one by 4 percentage points in the median, but by 19 to 28 in copper, TiN and AuAl₂, and in an earlier test by 38 in VN."}, "notes": ["The spectrum is that of independent particles, without local fields or spin–orbit coupling. The free electrons' damping isn't calculated, but taken as 0.1 eV. The transitions between bands are smeared by 0.1 eV, and their lifetimes, which would smooth peaks and dips, are left out.", "A reflectance is a flat surface's at normal incidence, and the colour is that of its mirror reflection in daylight. They and ε are means over polarisations. The film is free-standing and has that mean ε, and the sunlight is AM1.5G. The sphere is far smaller than the wavelength, and a value for a range is a mean over photon energy. The dip is the lowest clear local minimum from 390 to 750 nm, and its place is only rough.", "The lowest plasmon is taken as the first energy at which ε₁ rises through zero with an ε₂ under 2, or under 5 if that zero is sharp. The strongest peak of energy loss can lie far higher. Over 8 eV ε₁ often grazes zero, so the plasmon can be many eV wide, and another zero could have counted. Its energy hasn't been tested against measurement."], "structure": {"cell": {"a": 4.629, "c": 13.407}, "sites": [["Sc", "2a", 0, 0, 0], ["Sc", "4e", 0, 0, 0.2572], ["Mg", "2b", 0, 0, 0.5], ["Zn", "8g", 0, 0.5, 0.1213]], "relaxed_in": "r²SCAN", "starting_structure": "a guess, made by putting other elements into another crystal's structure, and relaxing or resizing it with learned potentials"}, "values": {"unscreened_plasma_energy_of_free_electrons_eV": 3.49, "least_unscreened_plasma_energy_over_polarisations_eV": 3.4, "polarisation_of_plasmon_and_onset": "none, as they are those of the mean ε", "lowest_plasmon_eV": 13.35, "interband_onset_eV": null, "reflectance_percent": {"450 nm": 51, "550 nm": 47, "633 nm": 46, "650 nm": 46}, "permittivity_at_633_nm": {"ε1": 2.8, "ε2": 15}, "dip_in_reflectance": {"wavelength_nm": 700, "reflectance_percent": 45}, "interband_ε2": {"0.5 eV": 107, "0.75 eV": 41, "1 eV": 29, "1.25 eV": 18, "1.5 eV": 14, "2 eV": 15, "3 eV": 13, "5 eV": 8.4}, "colour_CIELAB": {"L*": 74, "a*": 0, "b*": -3, "C*": 3}, "sunlight_absorbed_by_an_opaque_piece_percent": 44, "daylight_through_a_10_nm_film_percent": 28, "width_of_hyperbolic_range_eV": 0.0, "absorption_of_a_small_sphere_in_water_um2_per_um3": {"400 to 700 nm": 16, "700 to 1350 nm": 8.0}, "mean_interband_ε2_from_800_to_2500_nm": 35}, "ground_state": {"method": "r²SCAN", "program": "dft", "energy_above_hull_meV_per_atom": 0, "magnetic_order": "none"}, "notes_on_the_results": {"notes": ["The free electrons' plasma energy is 3.49 eV (3.4 across c and 3.6 along c). The mean ε₁ first rises through zero at 1.68 eV, but with an ε₂ of 13 that is too damped to count as a plasmon. The lowest zero that is sharp, or has little loss, is the plasmon at 13.35 eV.", "Up to 8 eV, the mean ε₂ of the transitions between bands has a local peak of 17 at 2.4 eV. It is already over 1 at 0.3 eV, the lowest energy that is looked at, so no onset is given. A clear window, in which it stays under 1 just above the plasmon, is looked for only where the plasmon lies under 5 eV.", "At 633 nm, depending on the polarisation, it reflects 45% across c and 48% along c, a contrast of 2 points by the unrounded values.", "The absorption of a small sphere of it in water has no strong, clear peak between 0.5 and 5 eV, but rises to 62 μm² per μm³ by 5 eV. The sphere's plasmon needs ε₁ near −3.5 and a small ε₂.", "From 4.01 eV to 4.26 eV, ε₁ is negative for one polarisation and positive for another, and that is the widest of several such stretches. But to count as hyperbolic it has to be larger in size than ε₂ in both, and no such range is 0.05 eV wide. Within that stretch it comes nearest at 4.12 eV, where ε is −1.1 + 8.5i across c and 1.2 + 8.6i along c."]}, "run_times": {"this_property": ["r²SCAN single point with independent-particle optics (8 atoms, 400 k-points, 200-point k-mesh for the optics, 105 bands, k·p interpolation between the k-points): 50 s on 4 vCPUs (AMD EPYC)."]}}